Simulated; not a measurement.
{"formula": "In4SbTe3", "space_group": "I4/mmm", "property": "orbital make-up of the electronic states", "method": {"name": "r²SCAN+rVV10, with Löwdin's projections of the states", "program": "our DFT code", "known_error": "In our tests on 61 crystals, our DFT code and VASP agreed within 0.05 eV on a centre and 1 point on a share nine times in ten, but another choice of orbitals often changes a share by 10 to 60% of itself, and typically moves a centre by 0.1 eV, or by 0.3 for an early metal's d and 0.7 for a metal's p."}, "notes": ["Our DFT code projects the states on free atoms' orbitals, made orthogonal by Löwdin's method, and our own script averages over energy, so counts and shares are approximate.", "A shell's centre is the mean energy of the middle 80% of its filled states, over all its element's atoms, and its marks are the means around their 10% and 90% points. Its count includes its share of the bonds, so a formally empty shell has one too.", "Energies are from the Fermi level, and states are counted down to −17 eV. A shell may have gaps between its marks, so its centre is a mean and needn't be a level. Weight in a distant band can pull a mark far out, and the centre too.", "Densities of states are of both spins, and are converged to about 5%, except beside narrow peaks and in dips. Those at the Fermi level are averaged over about 0.1 eV, so beside a steep edge they take in its tail.", "The rest of the states lies in shells that aren't named, such as most elements' outer s, or in no orbital, as between the atoms.", "These states are calculated without spin–orbit coupling, which would split In 5p, Sb 5p and Te 5p."], "structure": {"cell": {"a": 6.142, "c": 12.314}, "sites": [["In", "4c", 0, 0.5, 0], ["In", "4e", 0, 0, 0.2454], ["Sb", "2a", 0, 0, 0], ["Te", "2b", 0, 0, 0.5], ["Te", "4d", 0, 0.5, 0.25]], "relaxed_in": "r²SCAN+rVV10", "starting_structure": "a calculated one from the Materials Project"}, "values": {"filled_shells": {"In 5s": {"electrons_per_atom": 1.4, "centre_eV": -4.97, "lower_mark_eV": -8.7, "upper_mark_eV": -0.9}, "In 5p": {"electrons_per_atom": 1.6, "centre_eV": null, "lower_mark_eV": null, "upper_mark_eV": -1.2}, "Sb 5s": {"electrons_per_atom": 1.6, "centre_eV": -9.18, "lower_mark_eV": -10.1, "upper_mark_eV": -4.6}, "Sb 5p": {"electrons_per_atom": 3.4, "centre_eV": -2.71, "lower_mark_eV": -6.1, "upper_mark_eV": -0.9}, "Te 5s": {"electrons_per_atom": 1.7, "centre_eV": -11.63, "lower_mark_eV": -12.6, "upper_mark_eV": -7.3}, "Te 5p": {"electrons_per_atom": 4.3, "centre_eV": -3.29, "lower_mark_eV": -6.2, "upper_mark_eV": -1.3}}, "states_at_the_fermi_level_per_eV_per_atom": 0.33, "mean_states_per_eV_per_atom_in_ranges_from_the_fermi_level": {"−1.5 to 0 eV": 0.39, "−0.3 to 0 eV": 0.31, "0 to 0.3 eV": 0.36, "0 to 1.5 eV": 0.37}, "shares_at_the_fermi_level_percent": {"In 5s": 34, "Te 5p": 27, "In 5p": 24, "Sb 5p": 9, "Te 5s": 2, "Sb 5s": 1, "the rest": 3}, "states_at_the_fermi_level_per_eV_per_atom_of_its_element": {"In 5s": 0.22, "In 5p": 0.16, "Sb 5s": 0.024, "Sb 5p": 0.25, "Te 5s": 0.019, "Te 5p": 0.24}}, "ground_state": {"method": "r²SCAN+rVV10", "program": "our DFT code", "energy_above_hull_meV_per_atom": 42, "magnetic_order": "none"}, "notes_on_the_results": {"notes": ["Part of In 5p lies far down, among the s bands, which pull its lower mark down to −11.8 eV, and can pull its centre too, which comes out at −4.74 eV, so neither is given as a value.", "Within 1.5 eV of the Fermi level the density of states, per eV and atom and averaged over about 0.1 eV, is highest (0.68) at −1.30 eV. Within 1.5 eV of the Fermi level it is lowest (0.22) at −0.65 eV."]}, "run_times": {"this_property": ["Our DFT code, r²SCAN+rVV10 single point with density of states (8 atoms, 7×7×7 k-mesh, 12×12×12 k-mesh for the density of states): 20 s on 16 vCPUs (AMD EPYC)."]}}